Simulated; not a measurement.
{"formula": "AgPdO2", "space_group": "P2/m", "property": "electronic permittivity and Born charges", "method": {"name": "HSE06 perturbation theory, with the ions held, on the structure from r²SCAN", "program": "dft", "known_error": "In our tests of HSE06 on 19 crystals without moments, the electronic permittivity was typically 2% from the measured one, and at worst 35% too low."}, "notes": ["The indices and the reflectance, at normal incidence, hold well below the gap and above the vibrations, and the polarisability is by Clausius and Mossotti's relation. A single permittivity is a mean over directions, and the single index and the reflectance follow from the mean electronic permittivity. The principal indices are listed lowest first, and the birefringence is their spread.", "Tensors have x along a and y in the plane of a and b, and a Born tensor is that of the atom at its site's listed position, with a row for each direction of the field. An element's sites are numbered in the structure's order.", "The structure's stability wasn't tested in HSE06.", "The remaining notes are on the crystal's structure and ground state.", "r²SCAN puts Cu's and Ag's filled d levels too high, so such a compound's gap is typically 0.8 to 1.5 eV too narrow, and can close."], "caution": "Some of these results are doubtful; see the notes after them.", "values": {"electronic_permittivity": 8.3, "refractive_index": 2.88, "principal_refractive_indices": [2.65, 2.929, 3.05], "birefringence": 0.4, "reflectance_below_the_gap": 0.235, "electronic_polarisability_Å3_per_formula_unit": 8.93, "electronic_permittivity_tensor": [[7.55, 0, -0.96], [0, 8.58, 0], [-0.96, 0, 8.77]], "born_charges_e": [{"site": "Ag1", "mean": 1.19, "tensor": [[1.29, 0, 0.34], [0, 0.6, 0], [0.39, 0, 1.67]]}, {"site": "Ag2", "mean": 1.4, "tensor": [[2.03, 0, 0.3], [0, 1.14, 0], [0.19, 0, 1.02]]}, {"site": "Pd1", "mean": 1.39, "tensor": [[-0.9, 0, -0.19], [0, 3.22, 0], [0.49, 0, 1.84]]}, {"site": "Pd2", "mean": 3.3, "tensor": [[2.12, 0, -1.06], [0, 4.61, 0], [-1.18, 0, 3.16]]}, {"site": "O1", "mean": -1.84, "tensor": [[-1.31, 0, -0.55], [0, -3.04, 0], [-0.52, 0, -1.17]]}, {"site": "O2", "mean": -1.8, "tensor": [[-0.96, 0, 0.86], [0, -1.75, 0], [0.57, 0, -2.67]]}]}, "structure": {"cell": {"a": 6.205, "b": 3.021, "c": 6.338, "beta": 117.28}, "sites": [["Ag", "1a", 0, 0, 0], ["Ag", "1c", 0, 0, 0.5], ["Pd", "1d", 0.5, 0, 0], ["Pd", "1h", 0.5, 0.5, 0.5], ["O", "2m", 0.2626, 0, 0.3585], ["O", "2n", 0.4025, 0.5, 0.7635]], "relaxed_in": "r²SCAN", "starting_structure": "a calculated one from the Materials Project"}, "ground_state": {"method": "r²SCAN", "program": "dft", "energy_above_hull_meV_per_atom": 0, "magnetic_order": "none"}, "notes_on_the_results": {"notes": ["Where the gap without exact exchange is narrow or closed, as it is here, HSE06's electronic permittivity can be far off.", "The remaining notes are on the crystal's structure and ground state.", "Learned potentials relaxed some other structures of this formula and put them higher, and DFT didn't calculate them, so one may still be lower."]}, "run_times": {"this_property": ["HSE06 single point (8 atoms, 72 k-points): 11 s on 16 vCPUs (AMD EPYC).", "HSE06 DFPT permittivity and Born charges with their ground state (8 atoms, 72 k-points, further k-points of its own for the field's response): 84 s on 16 vCPUs (Intel Xeon).", "Together these used 25 vCPU-minutes."]}}